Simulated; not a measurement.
{"material": "amorphous Nb₀.₉Mg₀.₁O₂.₃₅ on GaN", "family": "amorphous insulators on GaN and silicon carbide", "design": {"channel": "GaN", "host": "Nb", "guest": "Mg", "share": 0.1, "nitrogen": 0}, "what": "one cell of amorphous Nb₀.₉Mg₀.₁O₂.₃₅", "formula": "Mg3Nb28O73", "method": "Quenched from the melt with the learned potential PET-MAD, which also gave the vibrations, and relaxed with its cell in r²SCAN (our DFT code). The gap with vibrations is from one snapshot, so its difference from the gap at rest is noisy. A gap is at Γ. It passes over one filled level for every 20 anions, and up to as many empty ones that are spread over fewer than ten atoms. Our DFT code is version 0.2.0, and VASP is version 6.6.1, in our patched build r10. PET-MAD gives forces in two ways, as the gradient of its energy and by a quicker direct prediction, which needn't agree with it. This cell was quenched with the gradient, and the glasses in the method's own check against measurements with the direct forces. The optical permittivity is from r²SCAN in VASP.", "check_against_measurements": {"summary": "Barriers for holes were compared with 18 photoemission values from three groups, mostly of simple oxides on GaN. A change of insulator within one group's values was 0.63 eV off, against 1.03 eV for predicting no change, but among the metal oxides alone it was hardly better than predicting no change. Barriers for electrons failed the same check (1.6 eV off, no better than no change), and oxynitrides, the interface's own dipole and the other properties are unchecked.", "properties": {"barrier for holes": {"bar": "missed, with an error in a change of 0.63 eV, where 0.5 was allowed and predicting no change gives 1.03", "least_change_taken_as_resolved": "0.65 eV"}}, "failed": {"barrier for electrons": "an error in a change of 1.63 eV, against a bar of 0.50 and 1.60 for predicting no change"}}, "known_limit": "Against 12 measured cases on GaN and SiC, ten of this method's conduction edges were within about 0.8 eV, as often high as low. MgO's was about 3 eV too low, and that of an oxide of Al and Ti 1.5 eV too high. So a change in the barrier for electrons between insulators was no better than predicting none.", "caveats": ["By our own rule, a cell is partly crystallised if its cations' strongest Bragg peak is over half a perfect crystal's. Glassy ones have 0.15 to 0.4 of it, and some lie between.", "The hybrid's gaps of these glasses can miss those of real films by about 2 eV either way. Silica's is 9.9 eV against a measured 8.9 (Afanas'ev and Stesmans, 2000), and MgO's barriers on GaN are 2.3 eV for holes and 0.1 for electrons, against a measured 1.2 and 2.8 (Supardan and colleagues, 2019)."], "quench_ps": 13.8, "partly_crystallised": false, "density_g_cm3": 3.907, "optical_permittivity_zz": 4.055, "gap_ev": {"r2scan": 3.339, "hse06": 4.363, "dielectric_dependent_pbe0": 5.096, "dielectric_dependent_pbe0_with_vibrations": 4.989}, "cations": {"Mg": {"anions_around": 4.667, "median_bond_angstrom": 1.989}, "Nb": {"anions_around": 5.286, "median_bond_angstrom": 1.939}}, "largest_force_left_ev_angstrom": 0.022, "structure_from_learned_potential": {"lattice_angstrom": [[11.786, 0.0, 0.0], [0.0, 11.786, 0.0], [0.0, 0.0, 11.786]], "sites_fractional": [["Nb", 0.2994, 0.5201, 0.9952], ["O", 0.5622, 0.5469, 0.6767], ["O", 0.437, 0.2433, 0.5696], ["Nb", 0.7187, 0.1892, 0.6516], ["O", 0.9778, 0.2236, 0.4152], ["O", 0.6572, 0.3225, 0.6153], ["O", 0.4847, 0.858, 0.1422], ["O", 0.8292, 0.8921, 0.943], ["O", 0.4185, 0.6741, 0.3042], ["O", 0.4238, 0.9777, 0.7188], ["O", 0.397, 0.4265, 0.081], ["O", 0.4038, 0.1073, 0.23], ["O", 0.8597, 0.7207, 0.7312], ["O", 0.4186, 0.7446, 0.759], ["Nb", 0.1156, 0.348, 0.308], ["Mg", 0.6671, 0.4787, 0.56], ["O", 0.0394, 0.1519, 0.7262], ["O", 0.9872, 0.7451, 0.0978], ["Nb", 0.5079, 0.6128, 0.8002], ["Nb", 0.333, 0.3355, 0.5089], ["O", 0.1872, 0.7857, 0.6744], ["Nb", 0.9651, 0.2621, 0.8292], ["Nb", 0.6575, 0.8863, 0.1814], ["O", 0.629, 0.6975, 0.8549], ["O", 0.7198, 0.3686, 0.0372], ["O", 0.0233, 0.996, 0.1548], ["O", 0.6273, 0.1514, 0.7869], ["Nb", 0.1065, 0.7569, 0.9902], ["O", 0.8534, 0.5193, 0.1422], ["O", 0.6887, 0.7344, 0.1323], ["O", 0.0518, 0.8382, 0.3438], ["O", 0.6158, 0.041, 0.6054], ["Nb", 0.2982, 0.8549, 0.7611], ["Nb", 0.8532, 0.3196, 0.1145], ["O", 0.1041, 0.1733, 0.9291], ["O", 0.5033, 0.0175, 0.9462], ["O", 0.0729, 0.5816, 0.6644], ["O", 0.7461, 0.3065, 0.2504], ["Nb", 0.2005, 0.2414, 0.0265], ["Nb", 0.893, 0.8127, 0.4127], ["O", 0.5342, 0.252, 0.0569], ["Mg", 0.4498, 0.0782, 0.5773], ["Nb", 0.8336, 0.3145, 0.3819], ["Nb", 0.0508, 0.012, 0.8122], ["O", 0.3266, 0.1487, 0.0184], ["O", 0.2128, 0.8231, 0.1296], ["Nb", 0.567, 0.4159, 0.0565], ["O", 0.6693, 0.8969, 0.7909], ["O", 0.4308, 0.4299, 0.4036], ["Nb", 0.1241, 0.4331, 0.6128], ["Nb", 0.479, 0.1113, 0.0849], ["Nb", 0.8419, 0.6672, 0.1273], ["Nb", 0.5096, 0.5439, 0.3322], ["O", 0.8221, 0.6651, 0.9634], ["O", 0.8624, 0.1599, 0.0984], ["O", 0.0441, 0.7186, 0.8558], ["O", 0.4908, 0.9996, 0.4252], ["O", 0.2027, 0.2808, 0.6063], ["O", 0.5337, 0.8068, 0.5566], ["O", 0.2502, 0.2809, 0.3831], ["O", 0.8528, 0.7191, 0.2954], ["O", 0.5828, 0.4982, 0.1953], ["O", 0.6085, 0.0386, 0.1432], ["O", 0.7669, 0.8305, 0.5138], ["O", 0.249, 0.8232, 0.903], ["O", 0.1435, 0.2501, 0.1724], ["O", 0.8276, 0.2657, 0.7549], ["Nb", 0.9075, 0.0078, 0.0387], ["O", 0.879, 0.9744, 0.3869], ["O", 0.6149, 0.576, 0.4328], ["O", 0.5564, 0.4996, 0.9282], ["O", 0.7688, 0.1966, 0.4717], ["O", 0.1729, 0.4709, 0.2557], ["O", 0.0688, 0.4202, 0.469], ["O", 0.8025, 0.4368, 0.4656], ["O", 0.9536, 0.3529, 0.2482], ["O", 0.8052, 0.9362, 0.1496], ["O", 0.0493, 0.9327, 0.9581], ["O", 0.0424, 0.3739, 0.747], ["O", 0.375, 0.655, 0.0745], ["O", 0.205, 0.0045, 0.7562], ["O", 0.3064, 0.8776, 0.3108], ["Nb", 0.7756, 0.7706, 0.854], ["Nb", 0.5629, 0.0073, 0.7994], ["O", 0.2092, 0.3868, 0.9629], ["O", 0.9949, 0.8997, 0.7248], ["O", 0.1672, 0.6125, 0.0196], ["O", 0.8457, 0.0795, 0.6269], ["Nb", 0.6215, 0.9063, 0.4996], ["O", 0.184, 0.0533, 0.3074], ["Nb", 0.1309, 0.9216, 0.2436], ["Nb", 0.928, 0.0872, 0.4904], ["O", 0.9426, 0.3334, 0.9765], ["Mg", 0.1776, 0.1141, 0.6158], ["O", 0.0624, 0.0331, 0.5308], ["O", 0.2989, 0.0671, 0.5066], ["O", 0.978, 0.7444, 0.5308], ["O", 0.9146, 0.0921, 0.894], ["Nb", 0.3443, 0.0266, 0.3595], ["O", 0.2779, 0.4745, 0.5833], ["O", 0.3559, 0.5477, 0.8545], ["Nb", 0.0243, 0.7314, 0.6838], ["Nb", 0.3676, 0.7675, 0.1818], ["O", 0.6477, 0.8734, 0.333]]}, "structure_after_r2scan": {"lattice_angstrom": [[12.063, 0.174, 0.432], [0.174, 11.512, -0.119], [0.432, -0.119, 11.78]], "sites_fractional": [["Nb", 0.3152, 0.5076, 0.9865], ["O", 0.593, 0.587, 0.7018], ["O", 0.4294, 0.258, 0.5707], ["Nb", 0.7065, 0.1957, 0.6541], ["O", 0.9649, 0.2303, 0.4115], ["O", 0.6516, 0.3368, 0.6303], ["O", 0.4944, 0.8516, 0.1497], ["O", 0.7968, 0.9309, 0.9427], ["O", 0.3976, 0.6511, 0.2812], ["O", 0.4234, 0.9823, 0.7115], ["O", 0.41, 0.432, 0.083], ["O", 0.4344, 0.0918, 0.2408], ["O", 0.8682, 0.7347, 0.7427], ["O", 0.4206, 0.7606, 0.7928], ["Nb", 0.1056, 0.3594, 0.3022], ["Mg", 0.6513, 0.4944, 0.5658], ["O", 0.0486, 0.1484, 0.7405], ["O", 0.0005, 0.7306, 0.1044], ["Nb", 0.5214, 0.6356, 0.8297], ["Nb", 0.3145, 0.317, 0.4971], ["O", 0.2049, 0.7766, 0.6694], ["Nb", 0.9419, 0.2564, 0.8209], ["Nb", 0.659, 0.8744, 0.1846], ["O", 0.6264, 0.7298, 0.8986], ["O", 0.7308, 0.3627, 0.0369], ["O", 0.0231, 0.9938, 0.1618], ["O", 0.6067, 0.1538, 0.7869], ["Nb", 0.1099, 0.7528, 0.9866], ["O", 0.8618, 0.5167, 0.1231], ["O", 0.6914, 0.7142, 0.1559], ["O", 0.0562, 0.8398, 0.3424], ["O", 0.6091, 0.049, 0.5997], ["Nb", 0.2969, 0.8603, 0.7505], ["Nb", 0.8584, 0.3313, 0.1167], ["O", 0.1535, 0.1184, 0.9429], ["O", 0.5008, 0.0074, 0.9441], ["O", 0.076, 0.5841, 0.6658], ["O", 0.7457, 0.3109, 0.2508], ["Nb", 0.2117, 0.2262, 0.0332], ["Nb", 0.902, 0.8084, 0.4148], ["O", 0.5478, 0.2442, 0.0477], ["Mg", 0.4413, 0.0893, 0.5756], ["Nb", 0.8232, 0.3213, 0.3821], ["Nb", 0.0781, 0.012, 0.8348], ["O", 0.342, 0.1498, 0.0595], ["O", 0.2204, 0.8238, 0.1206], ["Nb", 0.5784, 0.4125, 0.0558], ["O", 0.6697, 0.898, 0.7642], ["O", 0.4134, 0.396, 0.3745], ["Nb", 0.1046, 0.433, 0.6009], ["Nb", 0.4983, 0.1012, 0.0829], ["Nb", 0.8501, 0.6716, 0.1328], ["Nb", 0.4882, 0.5227, 0.3271], ["O", 0.8314, 0.7017, 0.9739], ["O", 0.8668, 0.1589, 0.1114], ["O", 0.0526, 0.7076, 0.8574], ["O", 0.4732, 0.9763, 0.4432], ["O", 0.1793, 0.2782, 0.5969], ["O", 0.54, 0.797, 0.5691], ["O", 0.2263, 0.2854, 0.3671], ["O", 0.8659, 0.7074, 0.3014], ["O", 0.5888, 0.4872, 0.1986], ["O", 0.6314, 0.0278, 0.1239], ["O", 0.7651, 0.8241, 0.5092], ["O", 0.214, 0.8645, 0.8896], ["O", 0.1242, 0.2502, 0.1646], ["O", 0.8011, 0.2612, 0.7741], ["Nb", 0.9022, 0.0076, 0.0538], ["O", 0.8759, 0.9724, 0.3885], ["O", 0.5668, 0.5587, 0.4429], ["O", 0.5787, 0.5076, 0.9366], ["O", 0.7597, 0.2016, 0.4756], ["O", 0.1641, 0.4781, 0.2379], ["O", 0.0489, 0.4338, 0.4614], ["O", 0.7848, 0.4504, 0.4633], ["O", 0.943, 0.3648, 0.2512], ["O", 0.8164, 0.8997, 0.1514], ["O", 0.0228, 0.9157, 0.9675], ["O", 0.0045, 0.3709, 0.7247], ["O", 0.3913, 0.6624, 0.0451], ["O", 0.2142, 0.0096, 0.7258], ["O", 0.3059, 0.8691, 0.3071], ["Nb", 0.7698, 0.7956, 0.8643], ["Nb", 0.5553, 0.0035, 0.7888], ["O", 0.2338, 0.3686, 0.9582], ["O", 0.0203, 0.902, 0.7377], ["O", 0.19, 0.6115, 0.0061], ["O", 0.8435, 0.0928, 0.6309], ["Nb", 0.6201, 0.8999, 0.506], ["O", 0.1985, 0.0554, 0.2963], ["Nb", 0.1359, 0.9249, 0.2392], ["Nb", 0.921, 0.0917, 0.4863], ["O", 0.9506, 0.3217, 0.9716], ["Mg", 0.1625, 0.1108, 0.6041], ["O", 0.054, 0.0358, 0.518], ["O", 0.2991, 0.1053, 0.4912], ["O", 0.9816, 0.7521, 0.5369], ["O", 0.9365, 0.096, 0.9062], ["Nb", 0.3505, 0.0182, 0.3561], ["O", 0.2611, 0.4649, 0.5578], ["O", 0.3867, 0.5311, 0.8486], ["Nb", 0.0232, 0.7395, 0.689], ["Nb", 0.3712, 0.7614, 0.1693], ["O", 0.6457, 0.882, 0.3363]]}, "run_times": ["r²SCAN and HSE06 on the channel's crystal in our DFT code (4 atoms): 11 s on 16 vCPUs (Intel Xeon).", "melt and quench of the insulator on the channel with PET-MAD, 10 runs (281 atoms): 823 to 2,126 s each on 16 vCPUs (AMD EPYC, Intel Xeon).", "r²SCAN relaxation of the stack in our DFT code, 10 runs (371 atoms): 437 to 1,902 s each on 16 vCPUs (AMD EPYC, Intel Xeon).", "melt, quench and vibrations of the glass with PET-MAD, on its energy's gradient, 6 runs (104 atoms): 2,005 to 3,654 s each on 4 vCPUs (AMD EPYC, Intel Xeon).", "r²SCAN relaxation of the glass in our DFT code, 6 runs (104 atoms): 171 to 1,879 s each on 16 vCPUs (AMD EPYC, Intel Xeon).", "levels of the glass in our DFT code, once with HSE06 and twice with dielectric-dependent PBE0, 6 runs (104 atoms): 229 to 874 s each on 16 vCPUs (AMD EPYC, Intel Xeon)."]}